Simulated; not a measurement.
{"formula": "Ag3B6O10I", "space_group": "Pnma", "property": "band gap", "method": {"name": "HSE06, without phonons or spin–orbit coupling, but for the values that name the coupling", "program": "dft", "known_error": "In our tests on crystals other than halides to which it gave 4 to 6 eV, HSE06 missed 14 measured band gaps by 0.4 eV on average, nearly always too narrow, and 28 edges of absorption by as much, either way."}, "notes": ["The change that spin–orbit coupling makes to the gap is from HSE06 made self-consistent with it."], "structure": {"cell": {"a": 12.815, "b": 9.752, "c": 8.418}, "sites": [["Ag", "4c", 0.1149, 0.25, 0.0232], ["Ag", "8d", 0.0507, 0.1085, 0.3151], ["B", "4c", 0.1698, 0.25, 0.6268], ["B", "4c", 0.4732, 0.25, 0.8126], ["B", "8d", 0.1946, 0.618, 0.309], ["B", "8d", 0.2344, 0.0137, 0.5615], ["O", "4c", 0.0771, 0.25, 0.7228], ["O", "4c", 0.2637, 0.25, 0.7387], ["O", "8d", 0.0808, 0.6296, 0.3268], ["O", "8d", 0.1751, 0.1273, 0.5254], ["O", "8d", 0.213, 0.5065, 0.2013], ["O", "8d", 0.2443, 0.5959, 0.4618], ["I", "4c", 0.4124, 0.25, 0.3617]], "relaxed_in": "r²SCAN", "starting_structure": "a measured one from the Crystallography Open Database"}, "values": {"band_gap_eV": 4.06, "gap_type": "direct", "valence_top_at": "Γ", "conduction_bottom_at": "Γ", "least_direct_gap_eV": 4.06, "band_gap_with_spin_orbit_eV": 3.97, "least_direct_gap_with_spin_orbit_eV": 3.97}, "ground_state": {"method": "r²SCAN", "program": "dft", "energy_above_hull_meV_per_atom": 0, "band_gap_eV": 3.03, "band_gap_with_spin_orbit_eV": 2.98, "magnetic_order": "none"}, "run_times": {"this_property": ["HSE06 single point with band energies (80 atoms, 4 k-points, bands at 6 k-points): 76 s on 32 vCPUs (Intel Xeon).", "HSE06 single point (80 atoms, 4 k-points): 35 s on 32 vCPUs (Intel Xeon).", "HSE06+SOC single point (80 atoms, 4 k-points): 5.3 min on 32 vCPUs (Intel Xeon).", "Together these used 3.8 vCPU-hours."]}}